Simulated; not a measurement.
{"material": "amorphous Ti₀.₈La₀.₂O₁.₉ on 4H-SiC", "family": "amorphous insulators on GaN and silicon carbide", "design": {"channel": "4H-SiC", "host": "Ti", "guest": "La", "share": 0.2, "nitrogen": 0}, "what": "one cell of amorphous Ti₀.₈La₀.₂O₁.₉", "formula": "La8Ti32O76", "method": "Quenched from the melt with the learned potential PET-MAD, which also gave the vibrations, and relaxed with its cell in r²SCAN (our DFT code). The gap with vibrations is from one snapshot, so its difference from the gap at rest is noisy. A gap is at Γ. It passes over one filled level for every 20 anions, and up to as many empty ones that are spread over fewer than ten atoms. Our DFT code is version 0.2.0, and VASP is version 6.6.1, in our patched build r10. PET-MAD gives forces in two ways, as the gradient of its energy and by a quicker direct prediction, which needn't agree with it. This cell was quenched with the gradient, and the glasses in the method's own check against measurements with the direct forces. The optical permittivity is from r²SCAN in VASP.", "check_against_measurements": {"summary": "Barriers for holes were compared with 18 photoemission values from three groups, mostly of simple oxides on GaN. A change of insulator within one group's values was 0.63 eV off, against 1.03 eV for predicting no change, but among the metal oxides alone it was hardly better than predicting no change. Barriers for electrons failed the same check (1.6 eV off, no better than no change), and oxynitrides, the interface's own dipole and the other properties are unchecked.", "properties": {"barrier for holes": {"bar": "missed, with an error in a change of 0.63 eV, where 0.5 was allowed and predicting no change gives 1.03", "least_change_taken_as_resolved": "0.65 eV"}}, "failed": {"barrier for electrons": "an error in a change of 1.63 eV, against a bar of 0.50 and 1.60 for predicting no change"}}, "known_limit": "Against 12 measured cases on GaN and SiC, ten of this method's conduction edges were within about 0.8 eV, as often high as low. MgO's was about 3 eV too low, and that of an oxide of Al and Ti 1.5 eV too high. So a change in the barrier for electrons between insulators was no better than predicting none.", "caveats": ["By our own rule, a cell is partly crystallised if its cations' strongest Bragg peak is over half a perfect crystal's. Glassy ones have 0.15 to 0.4 of it, and some lie between.", "The hybrid's gaps of these glasses can miss those of real films by about 2 eV either way. Silica's is 9.9 eV against a measured 8.9 (Afanas'ev and Stesmans, 2000), and MgO's barriers on GaN are 2.3 eV for holes and 0.1 for electrons, against a measured 1.2 and 2.8 (Supardan and colleagues, 2019)."], "quench_ps": 14.1, "partly_crystallised": false, "density_g_cm3": 3.855, "optical_permittivity_zz": 4.313, "gap_ev": {"r2scan": 3.4, "hse06": 4.574, "dielectric_dependent_pbe0": 5.167, "dielectric_dependent_pbe0_with_vibrations": 4.801}, "cations": {"La": {"anions_around": 7.75, "median_bond_angstrom": 2.527}, "Ti": {"anions_around": 5.156, "median_bond_angstrom": 1.907}}, "largest_force_left_ev_angstrom": 0.045, "structure_from_learned_potential": {"lattice_angstrom": [[11.83, 0.0, 0.0], [0.0, 11.83, 0.0], [0.0, 0.0, 11.83]], "sites_fractional": [["O", 0.5988, 0.767, 0.9611], ["O", 0.0663, 0.2374, 0.5898], ["O", 0.3291, 0.5486, 0.7607], ["O", 0.4238, 0.6221, 0.9282], ["Ti", 0.6379, 0.6773, 0.0924], ["Ti", 0.8234, 0.0335, 0.1753], ["La", 0.838, 0.9501, 0.7121], ["Ti", 0.4738, 0.2346, 0.8707], ["O", 0.2435, 0.5382, 0.2826], ["O", 0.9749, 0.4622, 0.5204], ["O", 0.2846, 0.3112, 0.639], ["Ti", 0.2309, 0.676, 0.547], ["O", 0.5559, 0.9341, 0.4337], ["O", 0.9431, 0.3153, 0.7894], ["La", 0.0139, 0.5534, 0.3396], ["Ti", 0.3726, 0.0019, 0.8428], ["La", 0.7342, 0.831, 0.3601], ["O", 0.3369, 0.1769, 0.8179], ["O", 0.0582, 0.8599, 0.1161], ["Ti", 0.4826, 0.8201, 0.5182], ["O", 0.8844, 0.6933, 0.4557], ["Ti", 0.7979, 0.1668, 0.3956], ["O", 0.7998, 0.6632, 0.055], ["Ti", 0.9259, 0.1764, 0.8571], ["O", 0.3919, 0.017, 0.6788], ["O", 0.781, 0.1351, 0.8158], ["Ti", 0.6414, 0.3842, 0.9989], ["O", 0.663, 0.7148, 0.2322], ["O", 0.6243, 0.2344, 0.9472], ["O", 0.5902, 0.2074, 0.3224], ["O", 0.9904, 0.0433, 0.8229], ["O", 0.2358, 0.7886, 0.6468], ["O", 0.4531, 0.9099, 0.0997], ["Ti", 0.0931, 0.3869, 0.5547], ["O", 0.5925, 0.7122, 0.4697], ["O", 0.4402, 0.8659, 0.855], ["O", 0.2816, 0.0058, 0.9864], ["O", 0.1436, 0.3728, 0.408], ["O", 0.9276, 0.1185, 0.4574], ["Ti", 0.5553, 0.0943, 0.4285], ["Ti", 0.4667, 0.233, 0.221], ["Ti", 0.373, 0.1705, 0.6504], ["O", 0.9922, 0.6442, 0.1426], ["Ti", 0.8581, 0.4425, 0.8121], ["O", 0.3505, 0.3294, 0.2573], ["O", 0.4082, 0.0878, 0.3183], ["O", 0.7371, 0.0502, 0.0474], ["O", 0.7152, 0.4401, 0.8829], ["Ti", 0.9742, 0.7016, 0.799], ["O", 0.9227, 0.4949, 0.95], ["Ti", 0.9738, 0.8107, 0.5026], ["Ti", 0.2824, 0.4221, 0.3598], ["Ti", 0.0742, 0.1084, 0.5071], ["O", 0.532, 0.8304, 0.6554], ["O", 0.9375, 0.7965, 0.9253], ["O", 0.9788, 0.0537, 0.1862], ["O", 0.0066, 0.8748, 0.3556], ["O", 0.991, 0.4042, 0.1663], ["Ti", 0.2875, 0.0248, 0.3871], ["La", 0.3997, 0.5074, 0.1148], ["O", 0.8487, 0.8974, 0.525], ["Ti", 0.4318, 0.7808, 0.0046], ["O", 0.2745, 0.7629, 0.9817], ["Ti", 0.3413, 0.4485, 0.6324], ["O", 0.4852, 0.3963, 0.9158], ["O", 0.5461, 0.3379, 0.1439], ["O", 0.4701, 0.1794, 0.5239], ["O", 0.4704, 0.6924, 0.1236], ["Ti", 0.9217, 0.7723, 0.0839], ["O", 0.7451, 0.0253, 0.3073], ["O", 0.7807, 0.3791, 0.0916], ["O", 0.8302, 0.2049, 0.235], ["Ti", 0.4845, 0.5308, 0.8123], ["Ti", 0.8885, 0.5321, 0.0961], ["O", 0.2211, 0.9677, 0.7774], ["O", 0.6881, 0.1204, 0.5083], ["La", 0.1206, 0.8988, 0.9278], ["O", 0.4141, 0.1543, 0.1019], ["O", 0.1359, 0.0756, 0.3635], ["O", 0.3294, 0.9059, 0.4782], ["O", 0.8362, 0.5301, 0.2565], ["Ti", 0.5034, 0.5741, 0.4381], ["La", 0.7517, 0.6127, 0.6073], ["Ti", 0.9043, 0.2894, 0.1276], ["La", 0.684, 0.4223, 0.2857], ["Ti", 0.3515, 0.0127, 0.1237], ["Ti", 0.2582, 0.6231, 0.8982], ["O", 0.5177, 0.2274, 0.7274], ["O", 0.2444, 0.9585, 0.2353], ["O", 0.5028, 0.5329, 0.2982], ["O", 0.7492, 0.7717, 0.7387], ["Ti", 0.2381, 0.9451, 0.6266], ["O", 0.3823, 0.6814, 0.4962], ["O", 0.5852, 0.633, 0.7636], ["Ti", 0.0755, 0.9527, 0.2467], ["O", 0.2362, 0.5202, 0.9959], ["O", 0.9069, 0.5774, 0.7419], ["O", 0.1134, 0.707, 0.4613], ["O", 0.3872, 0.4573, 0.4772], ["O", 0.6268, 0.4909, 0.4824], ["La", 0.6448, 0.3152, 0.5931], ["O", 0.6693, 0.9479, 0.8274], ["O", 0.5041, 0.0757, 0.9023], ["O", 0.1973, 0.5224, 0.586], ["O", 0.6098, 0.5259, 0.0765], ["Ti", 0.6087, 0.7972, 0.7999], ["O", 0.7655, 0.4333, 0.6765], ["O", 0.9418, 0.204, 0.0056], ["Ti", 0.6675, 0.0777, 0.9153], ["O", 0.0851, 0.9658, 0.576], ["O", 0.7752, 0.3113, 0.4315], ["O", 0.4909, 0.4429, 0.6765], ["O", 0.1189, 0.6827, 0.8369], ["O", 0.2525, 0.0995, 0.5404], ["O", 0.9772, 0.7897, 0.6747], ["O", 0.8354, 0.8726, 0.1681]]}, "structure_after_r2scan": {"lattice_angstrom": [[11.825, 0.167, -0.129], [0.167, 11.922, -0.165], [-0.129, -0.165, 11.796]], "sites_fractional": [["O", 0.5966, 0.7655, 0.9615], ["O", 0.0665, 0.2541, 0.5752], ["O", 0.3297, 0.5496, 0.7621], ["O", 0.424, 0.6204, 0.9343], ["Ti", 0.6376, 0.675, 0.0902], ["Ti", 0.8219, 0.0309, 0.177], ["La", 0.8331, 0.9396, 0.716], ["Ti", 0.4721, 0.2336, 0.8722], ["O", 0.2473, 0.546, 0.2822], ["O", 0.969, 0.4832, 0.5179], ["O", 0.2863, 0.3143, 0.6358], ["Ti", 0.2335, 0.6789, 0.5491], ["O", 0.5545, 0.9391, 0.439], ["O", 0.9384, 0.2994, 0.7897], ["La", 0.0201, 0.56, 0.33], ["Ti", 0.3698, 0.0015, 0.8452], ["La", 0.7291, 0.835, 0.3614], ["O", 0.3343, 0.1826, 0.8175], ["O", 0.0578, 0.8513, 0.1137], ["Ti", 0.4813, 0.8241, 0.5164], ["O", 0.8881, 0.7023, 0.4399], ["Ti", 0.7938, 0.1679, 0.3961], ["O", 0.8006, 0.6591, 0.0462], ["Ti", 0.9217, 0.1665, 0.8602], ["O", 0.3885, 0.0173, 0.6812], ["O", 0.7766, 0.1246, 0.8172], ["Ti", 0.6413, 0.3787, 0.9989], ["O", 0.6728, 0.7134, 0.229], ["O", 0.6229, 0.229, 0.9529], ["O", 0.5858, 0.2097, 0.325], ["O", 0.9866, 0.0328, 0.8233], ["O", 0.2376, 0.7944, 0.6466], ["O", 0.4551, 0.9131, 0.1043], ["Ti", 0.0896, 0.4012, 0.5484], ["O", 0.5903, 0.7177, 0.462], ["O", 0.4336, 0.8651, 0.8568], ["O", 0.2806, 0.0096, 0.9897], ["O", 0.141, 0.3901, 0.4028], ["O", 0.9249, 0.1201, 0.4586], ["Ti", 0.553, 0.0974, 0.4297], ["Ti", 0.4671, 0.2375, 0.219], ["Ti", 0.3699, 0.1709, 0.6532], ["O", 0.99, 0.6392, 0.1398], ["Ti", 0.8602, 0.4315, 0.8168], ["O", 0.3486, 0.3349, 0.2544], ["O", 0.4025, 0.0901, 0.3149], ["O", 0.7367, 0.0467, 0.0479], ["O", 0.7153, 0.4242, 0.8806], ["Ti", 0.9779, 0.6996, 0.7953], ["O", 0.9216, 0.4714, 0.9589], ["Ti", 0.9759, 0.8155, 0.4969], ["Ti", 0.2831, 0.4295, 0.3583], ["Ti", 0.0732, 0.1136, 0.506], ["O", 0.5303, 0.8302, 0.6564], ["O", 0.936, 0.7958, 0.9195], ["O", 0.9779, 0.0484, 0.1827], ["O", 0.0121, 0.8776, 0.3544], ["O", 0.9916, 0.3965, 0.1757], ["Ti", 0.286, 0.0271, 0.386], ["La", 0.4023, 0.5128, 0.1178], ["O", 0.8504, 0.9025, 0.5234], ["Ti", 0.4351, 0.7847, 0.006], ["O", 0.2769, 0.7664, 0.9838], ["Ti", 0.3414, 0.4491, 0.632], ["O", 0.4851, 0.395, 0.9178], ["O", 0.5446, 0.3408, 0.1457], ["O", 0.4656, 0.1782, 0.5252], ["O", 0.4747, 0.6967, 0.1258], ["Ti", 0.9213, 0.7694, 0.0794], ["O", 0.7417, 0.0265, 0.3065], ["O", 0.7788, 0.3732, 0.0959], ["O", 0.8305, 0.2018, 0.2377], ["Ti", 0.4844, 0.5288, 0.8163], ["Ti", 0.8817, 0.5305, 0.0974], ["O", 0.2173, 0.9733, 0.779], ["O", 0.6868, 0.1254, 0.5092], ["La", 0.1225, 0.8975, 0.9298], ["O", 0.4176, 0.1538, 0.1006], ["O", 0.132, 0.0777, 0.3634], ["O", 0.3283, 0.9087, 0.4755], ["O", 0.8354, 0.5299, 0.2541], ["Ti", 0.5072, 0.5792, 0.4428], ["La", 0.7884, 0.5981, 0.5923], ["Ti", 0.9055, 0.2853, 0.1324], ["La", 0.6853, 0.4214, 0.2866], ["Ti", 0.3526, 0.0174, 0.1287], ["Ti", 0.2611, 0.626, 0.9012], ["O", 0.5163, 0.2242, 0.7295], ["O", 0.2433, 0.9601, 0.234], ["O", 0.507, 0.5357, 0.3011], ["O", 0.7473, 0.7587, 0.7298], ["Ti", 0.2362, 0.9497, 0.6279], ["O", 0.384, 0.6865, 0.4988], ["O", 0.578, 0.6311, 0.7709], ["Ti", 0.0768, 0.9494, 0.244], ["O", 0.2352, 0.5279, 0.9979], ["O", 0.9175, 0.5672, 0.7563], ["O", 0.117, 0.7088, 0.4597], ["O", 0.3881, 0.464, 0.4778], ["O", 0.6312, 0.4963, 0.4891], ["La", 0.6444, 0.3175, 0.5974], ["O", 0.6696, 0.9372, 0.8318], ["O", 0.503, 0.0744, 0.8993], ["O", 0.1964, 0.5271, 0.5872], ["O", 0.6127, 0.5238, 0.0756], ["Ti", 0.6099, 0.7881, 0.7946], ["O", 0.7749, 0.4299, 0.6749], ["O", 0.9426, 0.1977, 0.0084], ["Ti", 0.6652, 0.0716, 0.9148], ["O", 0.0844, 0.9714, 0.5748], ["O", 0.7705, 0.3126, 0.4348], ["O", 0.4908, 0.4386, 0.6792], ["O", 0.1239, 0.6907, 0.8336], ["O", 0.2495, 0.1025, 0.5425], ["O", 0.9735, 0.7777, 0.6653], ["O", 0.8368, 0.8699, 0.1654]]}, "run_times": ["r²SCAN and HSE06 on the channel's crystal in our DFT code (8 atoms): 8 s on 16 vCPUs (Intel Xeon).", "melt and quench of the insulator on the channel with PET-MAD, 10 runs (267 atoms): 861 to 1,700 s each on 16 vCPUs (AMD EPYC, Intel Xeon).", "r²SCAN relaxation of the stack in our DFT code, 10 runs (363 atoms): 180 to 824 s each on 16 vCPUs (AMD EPYC, Intel Xeon).", "melt, quench and vibrations of the glass with PET-MAD, on its energy's gradient, 6 runs (116 atoms): 4,289 to 5,906 s each on 4 vCPUs (AMD EPYC).", "r²SCAN relaxation of the glass in our DFT code, 6 runs (116 atoms): 348 to 1,208 s each on 16 vCPUs (AMD EPYC, Intel Xeon).", "levels of the glass in our DFT code, once with HSE06 and twice with dielectric-dependent PBE0, 6 runs (116 atoms): 371 to 544 s each on 16 vCPUs (AMD EPYC)."]}